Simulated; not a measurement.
{"formula": "Sr5CaAl2O8F2", "space_group": "Fmm2", "property": "point defect", "of": {"defect": "interstitial H"}, "method": {"name": "HSE06 supercell at one k-point, with the atoms held where r²SCAN left them after a search in PBEsol, and corrected for its size", "program": "VASP 6.6.1, with our DFT code for the band gap and the permittivities, and pydefect 0.10.1 for the correction", "known_error": "Hydrogen's levels were 0.09 eV from measured ones on average in eight semiconductors, though in wide gaps it came out deep where a shallow state is also seen."}, "notes": ["Charges from +1 to −1 were calculated, in a supercell of 72 atoms whose images lie 9.5 Å apart. There, at one mean-value k-point, away from Γ, VASP relaxed eleven defect structures with PBEsol, and then, with r²SCAN, the best at each charge that the defect held. A relaxation stops, often at its first step in the second functional, once it is predicted to gain under 4 meV more in the first or 8 meV in the second, and that gain is counted. One that runs out of steps may have up to 50 meV left. The size correction (after Kumagai and Oba) uses a static permittivity of 16.1 to 17.1 by axis.", "Only its likeliest places were calculated, so a lower one may have been missed. Only the nearest neighbours are listed, so longer bonds may be left out.", "The remaining notes are on the crystal's structure and ground state.", "The gap in r²SCAN is typically 20 to 30% too narrow, by our tests."], "caution": "Some of these results are doubtful; see the notes after them.", "values": {"host_band_gap_eV": 5.99, "stable_charges": [1, -1], "transition_levels": [{"charges": "+1/-1", "above_valence_band_eV": 4.12, "below_conduction_band_eV": 1.88}]}, "structure": {"cell": {"a": 9.514, "b": 11.077, "c": 9.41}, "sites": [["Sr", "4a", 0, 0, 0], ["Sr", "8b", 0.25, 0.25, 0.0903], ["Sr", "8d", 0.1678, 0, 0.3359], ["Ca", "4a", 0, 0, 0.6623], ["Al", "8c", 0, 0.2497, 0.3366], ["O", "8c", 0, 0.1471, 0.4831], ["O", "8c", 0, 0.1466, 0.1934], ["O", "16e", 0.1418, 0.1473, 0.8327], ["F", "8d", 0.2441, 0, 0.5872]], "relaxed_in": "r²SCAN", "starting_structure": "a calculated one from the Materials Project"}, "ground_state": {"method": "r²SCAN", "program": "our DFT code", "energy_above_hull_meV_per_atom": 9, "magnetic_order": "none"}, "notes_on_the_results": {"notes": ["VASP then ran HSE06 on four of the defect's structures and on the perfect cell, with the atoms held. Those are the states that were stable in r²SCAN or might become so, and the hybrid hasn't tested any other charge. The valence-band top is the perfect cell's highest level, moved by r²SCAN's step from its k-point to the true top, and the gap of 6.0 eV is HSE06's by our DFT code.", "As the Fermi level rises through the gap, the defect's charge goes from +1 to −1. (+1/−1) lies 4.12 eV above the valence-band top and 1.88 eV below the conduction-band bottom. It takes more than one electron at once (negative U), and there the charge 0 lies 1.43 eV higher.", "Counting from the valence-band top, the study from r²SCAN's energies, in the same gap, has (+1/−1) at 4.08 eV.", "At a charge of +1, it has 1 O at 1.07 Å. At a charge of −1, it has 1 Al at 2.06 Å, 1 Ca at 2.10 Å, 2 Sr at 2.18 to 2.50 Å, 1 O at 2.19 Å and 1 F at 2.47 Å, and one O atom has moved 0.9 Å away from it.", "HSE06 often makes so wide a gap too narrow, by a few tenths of an eV or, in the widest, by over 2 eV, so levels may lie further from one edge or both than is given, and one just inside the true gap may be missed."]}, "run_times": {"this_property": ["Our DFT code, r²SCAN single point (18 atoms, 36 k-points): 14 s on 4 vCPUs (Intel Xeon).", "Our DFT code, HSE06 single point with band energies (18 atoms, 3×3×3 k-mesh, bands at 2 k-points): 69 s on 16 vCPUs (Intel Xeon).", "Our DFT code, r²SCAN single point with band energies (18 atoms, 75 k-points, bands at 4 k-points): 16 s on 4 vCPUs (Intel Xeon).", "Our DFT code, r²SCAN DFPT Γ-point phonons, permittivity and Born charges with their ground state (18 atoms, 36 k-points, further k-points of its own for the field's response): 35 s on 16 vCPUs (AMD EPYC).", "pydefect, finite-size charge corrections, 21 runs: 2 to 5 s each on 4 vCPUs (AMD EPYC), summing to 63 s.", "Its runs, timed or not, include those on the perfect crystal, and the semilocal search for the defect's structures."]}}